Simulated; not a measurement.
{"formula": "Ni2Te3Se", "space_group": "C2/m", "property": "optical response and colour of a metal", "method": {"name": "r²SCAN+rVV10", "program": "dft", "known_error": "In our tests on 21 metals, its reflectance near 633 nm missed the measured one by 4 percentage points in the median, but by 19 to 28 in copper, TiN and AuAl₂, and in an earlier test by 38 in VN."}, "notes": ["The spectrum is that of independent particles, without local fields or spin–orbit coupling. The free electrons' damping isn't calculated, but taken as 0.1 eV. The transitions between bands are smeared by 0.1 eV, and their lifetimes, which would smooth peaks and dips, are left out.", "A reflectance is a flat surface's at normal incidence, and the colour is that of its mirror reflection in daylight. They and ε are means over polarisations. The film is free-standing and has that mean ε, and the sunlight is AM1.5G. The sphere is far smaller than the wavelength, and a value for a range is a mean over photon energy. The dip is the lowest clear local minimum from 390 to 750 nm, and its place is only rough.", "Local fields would change ε most for light polarised perpendicular to its layers.", "The lowest plasmon is taken as the first energy at which ε₁ rises through zero with an ε₂ under 2, or under 5 if that zero is sharp. The strongest peak of energy loss can lie far higher. Over 8 eV ε₁ often grazes zero, so the plasmon can be many eV wide, and another zero could have counted. Its energy hasn't been tested against measurement."], "structure": {"cell": {"a": 12.313, "b": 3.779, "c": 12.366, "beta": 116.05}, "sites": [["Ni", "4i", 0.1198, 0, 0.3705], ["Ni", "4i", 0.3767, 0, 0.1285], ["Te", "4i", 0.1104, 0, 0.7282], ["Te", "4i", 0.1439, 0, 0.0184], ["Te", "4i", 0.3521, 0, 0.4784], ["Se", "4i", 0.4051, 0, 0.7639]], "relaxed_in": "r²SCAN+rVV10", "starting_structure": "a calculated one from the Alexandria database"}, "values": {"unscreened_plasma_energy_of_free_electrons_eV": 4.19, "least_unscreened_plasma_energy_over_polarisations_eV": 4.09, "polarisation_of_plasmon_and_onset": "none, as they are those of the mean ε", "lowest_plasmon_eV": 18.85, "interband_onset_eV": null, "reflectance_percent": {"450 nm": 57, "550 nm": 69, "633 nm": 67, "650 nm": 67}, "permittivity_at_633_nm": {"ε1": -11, "ε2": 23}, "dip_in_reflectance": {"wavelength_nm": 390, "reflectance_percent": 46}, "interband_ε2": {"0.5 eV": 65, "0.75 eV": 48, "1 eV": 42, "1.25 eV": 36, "1.5 eV": 31, "2 eV": 22, "3 eV": 8.0, "5 eV": 4.4}, "plasmonic_quality_−ε1/ε2_at_633_nm": 0.47, "colour_CIELAB": {"L*": 86, "a*": -4, "b*": 9, "C*": 9}, "sunlight_absorbed_by_an_opaque_piece_percent": 34, "daylight_through_a_10_nm_film_percent": 24, "width_of_hyperbolic_range_eV": 0.0, "absorption_of_a_small_sphere_in_water_um2_per_um3": {"400 to 700 nm": 21, "700 to 1350 nm": 4.0}, "mean_interband_ε2_from_800_to_2500_nm": 43}, "ground_state": {"method": "r²SCAN+rVV10", "program": "dft", "energy_above_hull_meV_per_atom": 11, "magnetic_order": "none"}, "notes_on_the_results": {"notes": ["The free electrons' plasma energy is 4.19 eV (4.3 along b, 4.2 nearly perpendicular to the ab plane and 4.1 at 9° from a). The mean ε₁ first rises through zero at 5.52 eV, but with an ε₂ of 4.9 that is too damped to count as a plasmon. With such a loss a zero counts only if its width is under a fifth of its energy, and this one's width is more than that energy. The lowest zero that is sharp, or has little loss, is the plasmon at 18.85 eV.", "Up to 8 eV, the mean ε₂ of the transitions between bands has a local peak of 5.7 at 6.9 eV. It is already over 1 at 0.3 eV, the lowest energy that is looked at, so no onset is given. A clear window, in which it stays under 1 just above the plasmon, is looked for only where the plasmon lies under 5 eV.", "At 633 nm, depending on the polarisation, the reflectance runs from 64 to 69%, a contrast of 5 points.", "The absorption of a small sphere of it in water has no strong, clear peak between 0.5 and 5 eV, but rises to 75 μm² per μm³ by 5 eV. The sphere's plasmon needs ε₁ near −3.5 and a small ε₂.", "From 4.83 eV to 6.13 eV, ε₁ is negative for one polarisation and positive for another, and that is the widest of several such stretches. But to count as hyperbolic it has to be larger in size than ε₂ in both, and no such range is 0.05 eV wide. Within that stretch it comes nearest at 5.12 eV, where ε is −3.0 + 4.9i at 32° from c and 1.4 + 4.5i at 58° from a."]}, "run_times": {"this_property": ["r²SCAN+rVV10 single point with independent-particle optics (12 atoms, 288 k-points, 144-point k-mesh for the optics, 196 bands, k·p interpolation between the k-points): 77 s on 16 vCPUs (AMD EPYC)."]}}